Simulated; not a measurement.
{"formula": "Sc4AuInC2", "space_group": "P-6m2", "property": "relaxed structure and formation energy", "method": {"name": "r²SCAN", "program": "dft", "known_error": "On alloys and other crystals with few anions or none in our tests, it missed measured formation enthalpies by 0.05 eV per atom and volumes by 1.5% on average. Its competing phases and elements may have used any of our builds. Put on one zero, their energies agreed within 0.13 meV per atom in nine of ten, but about one magnetic run in fifty ended in another state."}, "notes": ["A learned potential took the relaxation's first steps, and DFT finished it. No distortion of lower symmetry was looked for, except any that an order of spins or orbitals brings, so the crystal may be unstable against one.", "The values with spin–orbit coupling rest on a further run, with no atom moved and the spins started along c. All the others leave it out.", "The hull is built from a list of measured and predicted phases of these elements, in the same method. Most of those were relaxed by a learned potential and then loosely by DFT, which in a few left the potential's cell as it was.", "In our tests the cohesive energies of 22 transition metals missed by 0.4 eV per atom on average, and a compound carries its elements' errors in proportion.", "The states at the Fermi level are averaged over about 0.1 eV.", "A label such as Sc1 counts that element's sites, in the structure's order.", "Our list of phases has no other structure of this formula, so none was compared."], "caution": "Some of these results are doubtful; see the notes after them.", "values": {"formation_energy_eV_per_atom": -0.693, "energy_above_hull_meV_per_atom": 61, "cohesive_energy_eV_per_atom": 5.34, "band_gap_eV": 0.0, "states_at_fermi_level_per_eV_per_atom": 0.38, "unenhanced_sommerfeld_coefficient_mJ_per_K2_per_mol_of_atoms": 0.9, "density_g_per_cm3": 6.07, "volume_Å3_per_atom": 17.64, "magnetic_order": "ferromagnetic", "kind_of_order_is_decided_in_this_method": false, "net_moment_μB_per_formula_unit": 0.63, "formation_energy_with_spin_orbit_eV_per_atom": -0.694, "band_gap_with_spin_orbit_eV": 0.0, "states_at_fermi_level_with_spin_orbit_per_eV_per_atom": 0.36, "dimensions_of_bonding": 3, "is_polar": false, "nearest_neighbours_Å": {"Sc–C": 2.28, "Sc–Au": 2.92, "Sc–In": 3.21}, "neighbours": {"Sc1": "3 C at 2.31 Å, 9 Sc (3 at 3.11 and 6 at 3.38 Å) and 3 In at 3.21 Å", "Sc2": "3 C at 2.28 Å, 3 Au at 2.92 Å and 9 Sc (3 at 3.11 and 6 at 3.38 Å)", "Au": "6 Sc at 2.92 Å and 6 Au at 3.38 Å", "In": "6 Sc at 3.21 Å and 6 In at 3.38 Å [anticuboctahedron]", "C": "6 Sc (3 at 2.28 and 3 at 2.31 Å) [CSc₆ octahedron, angles 85 to 95°]"}, "lowest_mixture_of_other_formulas": [{"formula": "Sc3InC", "space_group": "Pm-3m", "share_of_atoms": 0.536, "formation_energy_eV_per_atom": -0.812, "structure_is_from": "the Materials Project"}, {"formula": "Sc3C4", "space_group": "P4/mnc", "share_of_atoms": 0.25, "formation_energy_eV_per_atom": -0.554, "structure_is_from": "the Materials Project"}, {"formula": "ScAu2", "space_group": "I4/mmm", "share_of_atoms": 0.161, "formation_energy_eV_per_atom": -0.874, "structure_is_from": "the Materials Project"}, {"formula": "ScAuIn", "space_group": "P-62c", "share_of_atoms": 0.054, "formation_energy_eV_per_atom": -0.748, "structure_is_by_analogy": true}], "energy_above_that_mixture_meV_per_atom": 61}, "structure": {"cell": {"a": 3.375, "c": 14.304}, "sites": [["Sc", "2g", 0, 0, 0.3213], ["Sc", "2h", "1/3", "2/3", 0.1517], ["Au", "1a", 0, 0, 0], ["In", "1d", "1/3", "2/3", 0.5], ["C", "2i", "2/3", "1/3", 0.2346]], "relaxed_in": "r²SCAN", "before_relaxation": {"source": "a calculated one from the Open Quantum Materials Database", "space_group": "P-6m2", "cell": {"a": 3.383, "c": 14.353}, "sites": [["Sc", "2g", 0, 0, 0.3213], ["Sc", "2h", "1/3", "2/3", 0.1525], ["Au", "1a", 0, 0, 0], ["In", "1d", "1/3", "2/3", 0.5], ["C", "2i", "2/3", "1/3", 0.2348]]}}, "notes_on_the_results": {"notes": ["Through its 3 C, each Sc shares edges with 3 Sc, and corners with 9 Sc (Sc–C–Sc 94 to 179°). That count leaves out Au and In.", "The formation energy is relative to hcp Sc (ferromagnetic in r²SCAN, unlike the real metal; the moments lower that metal by about 40 meV per Sc atom), fcc Au, tetragonal In and graphite.", "The magnetic order is undecided, since a rougher run with opposed spins, which are slight within the atomic spheres, ended near or below parallel spins and wasn't followed up. DFT often gives a metal weak moments that the real one lacks, so this one's may not be real."]}, "run_times": {"relaxation_and_ground_state": ["The learned potential PET-MAD, first guess at the structure, which DFT may not use (8 atoms): 18 s on 4 vCPUs (AMD EPYC).", "r²SCAN single point, 8 runs (8 atoms): from 11 s (432 k-points, light settings) to 41 s (900 k-points, spin-polarised) on 4 vCPUs (AMD EPYC), summing to 3.0 min.", "r²SCAN single point, 3 runs (16 atoms, spin-polarised, light settings): from 11 s to 54 s (both of those: 288 k-points) on 16 vCPUs (AMD EPYC), summing to 1.7 min.", "r²SCAN relaxation (8 atoms, 363 k-points, spin-polarised, 5 steps): 13 s on 16 vCPUs (AMD EPYC).", "r²SCAN relaxation (8 atoms, 363 k-points, 4 steps): 19 s on 4 vCPUs (AMD EPYC).", "r²SCAN single point with band energies (8 atoms, 900 k-points, bands at 144 k-points, spin-polarised): 19 s on 16 vCPUs (AMD EPYC).", "r²SCAN single point with density of states (8 atoms, 162 k-points, 1,296-point k-mesh for the density of states, spin-polarised): 14 s on 16 vCPUs (AMD EPYC).", "r²SCAN+SOC single point with density of states (8 atoms, 162 k-points, 1,296-point k-mesh for the density of states): 28 s on 16 vCPUs (AMD EPYC).", "Together these used 62 vCPU-minutes."]}}